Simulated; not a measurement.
{"formula": "YFeO3", "space_group": "Pnma", "property": "the optical frequencies, with the atoms that move in each", "method": {"name": "lattice dynamics at Γ, starting from the crystal as relaxed in B3LYP", "program": "our DFT code", "run_in": "B3LYP", "as_run": ["Our DFT code calculated the vibrations at Γ by perturbation theory in B3LYP, for the relaxed crystal, in its magnetic order. The force constants come from a coarser k-mesh than usual, on which soft polar vibrations come out too soft."], "in_general": "The harmonic frequencies at the zone centre of the primitive cell are calculated in the ground state's own method and magnetic order, for a metal or an insulator. They leave out the longitudinal shift, anharmonicity and the rest of the zone, so they can't show that a crystal is stable. Against 15 or more crystals' measurements, r²SCAN's and HSE06's highest frequency was typically 2 or 3% off, more if soft. Our DFT code gives the force constants, or VASP the forces on displaced atoms, from which our own scripts take them. The scripts impose the crystal's symmetry and the acoustic sum rule, and find the modes."}, "notes": ["Our DFT code calculated the vibrations at Γ by perturbation theory in B3LYP, for the relaxed crystal, in its magnetic order. The force constants come from a coarser k-mesh than usual, on which soft polar vibrations come out too soft."], "structure": {"cell": {"a": 5.629, "b": 7.686, "c": 5.319}, "sites": [["Y", "4c", 0.0683, 0.25, 0.481], ["Fe", "4a", 0, 0, 0], ["O", "4c", 0.4575, 0.25, 0.6145], ["O", "8d", 0.1959, 0.5591, 0.6945]], "relaxed_in": "B3LYP", "starting_structure": "a measured one from the Crystallography Open Database"}, "values": {"lowest_optical_vibration_at_Γ_in_cm⁻¹": 89, "highest_vibration_at_Γ_without_the_longitudinal_shift_in_cm⁻¹": 635}, "notes_on_the_results": {"notes": ["Optical vibrations at Γ in cm⁻¹, each with the element that has the largest share of its kinetic energy: 89 (63% Y), 118 (66% Y), 130 (62% Y), 143 (95% Y), 147 (64% O), 148 (95% Y), 149 (88% Y), 158 (83% Fe), 161 (62% Fe), 167 (65% Y), 169 (72% Y), 190 (90% Fe), 192 (45% Y), 201 (72% Fe), 211 (95% Y), 219 (57% O), 226 (54% O), 228 (63% Fe), 237 (79% Fe), 257 (77% O), 269 (72% O), 275 (70% Fe), 287 (48% O), 301 (72% Fe), 303 (89% Fe), 306 (59% O), 311 (95% O), 316 (86% O), 318 (88% O), 335 (99% O), 338 (95% O), 338 (81% O), 339 (93% O), 350 (41% O), 353 (96% O), 354 (58% Fe), 381 (100% O), 384 (99% O), 390 (98% O), 397 (81% O), 418 (84% O), 422 (97% O), 437 (98% O), 463 (100% O), 465 (99% O), 488 (99% O), 489 (100% O), 498 (99% O), 500 (99% O), 507 (98% O), 509 (98% O), 536 (83% O), 539 (97% O), 542 (100% O), 592 (95% O), 615 (100% O), 635 (100% O). In a polar crystal these are the transverse frequencies.", "Each element's frequency in cm⁻¹, if one of its atoms moved in every primitive cell, all in step, with the other atoms held, as a root mean square over sites and directions: Y 192, Fe 251 and O 414. The root mean square of all the frequencies at Γ, with the three acoustic ones as zero, is 350 cm⁻¹."]}, "run_times": {"this_calculation": ["Our DFT code, B3LYP DFPT Γ-point phonons with their ground state (20 atoms, 24 k-points, spin-polarised): 42 min on 32 vCPUs (AMD EPYC)."]}}